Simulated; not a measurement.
{"formula": "CeRu4Sb12", "space_group": "Im-3", "property": "the elastic constants, and the bulk, shear and Young's moduli, in a hybrid", "method": {"name": "small strains in a hybrid, starting from the crystal as relaxed in r²SCANh", "program": "dft", "run_in": "r²SCANh", "as_run": ["There are no reliable elastic constants in r²SCANh. A cell's moments in r²SCAN differ between the two k-meshes, so it can't correct for the coarse k-mesh."], "in_general": "The crystal is strained slightly along each independent direction, in the hybrid that relaxed it and its own magnetic order. Each cell's atoms are relaxed on a coarse k-mesh, and r²SCAN's change of stress on a fine one corrects for that, except in a magnetic or correlated insulator, or where a strain nearly closes r²SCAN's gap. The moduli are Hill's means at 0 K. The DFT code relaxes the crystal and each strained cell's atoms, and gives the stresses. Our own scripts combine them and fit the constants."}, "caution": "Some of these results are doubtful; see the notes after them.", "values": {"bulk_modulus_in_GPa": null, "shear_modulus_in_GPa": null, "Young's_modulus_in_GPa": null}, "structure": {"cell": {"a": 9.297}, "sites": [["Ce", "2a", 0, 0, 0], ["Ru", "8c", 0.25, 0.25, 0.25], ["Sb", "24g", 0, 0.1578, 0.3411]], "relaxed_in": "r²SCANh", "starting_structure": "a calculated one from the Materials Project"}, "notes_on_the_results": {"notes": ["There are no reliable elastic constants in r²SCANh. A cell's moments in r²SCAN differ between the two k-meshes, so it can't correct for the coarse k-mesh.", "A linear fit to the stresses all the same gives, in GPa, C₁₁ = 221, C₁₂ = 50.8, C₄₄ = 50.2 (atoms relaxed under strains of about 2%, averaged over magnetic domains). Hill's mean of those gives a bulk modulus of 108 GPa and a shear modulus of 62.1 GPa. These numbers may be far off, and don't count as results."]}, "run_times": {"this_calculation": ["r²SCAN relaxation in a fixed cell for the elastic constants, 7 runs (17 atoms, 7×7×7 k-mesh, spin-polarised): from 4.7 min (3 steps) to 43 min (5 steps) on 16 vCPUs, summing to 2.1 h.", "r²SCAN relaxation in a fixed cell for the elastic constants, with its SCF unconverged (17 atoms, 7×7×7 k-mesh, spin-polarised): 11 min on 16 vCPUs (AMD EPYC).", "r²SCANh relaxation in a fixed cell for the elastic constants, 7 runs (17 atoms, 2×2×2 k-mesh, spin-polarised): from 4.5 min to 44 min (both of those: 4 steps) on 16 vCPUs, summing to 2.0 h.", "r²SCAN single point for the elastic constants, 13 runs (17 atoms, spin-polarised): from 3.4 min to 8.1 min (both of those: 2×2×2 k-mesh) on 4 vCPUs, summing to 80 min.", "r²SCAN single point for the elastic constants, 7 runs (17 atoms, 7×7×7 k-mesh, spin-polarised): 4.3 to 19 min each on 16 vCPUs, summing to 60 min.", "r²SCANh single point for the elastic constants, 6 runs (17 atoms, 16 k-points, spin-polarised): 5.5 to 26 min each on 16 vCPUs, summing to 69 min.", "Together these used 108 vCPU-hours."]}}